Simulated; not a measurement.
{"formula": "Mg3Ni", "space_group": "Pnma", "property": "optical response and colour of a metal", "method": {"name": "r²SCAN", "program": "dft", "known_error": "In our tests on 21 metals, its reflectance near 633 nm missed the measured one by 4 percentage points in the median, but by 19 to 28 in copper, TiN and AuAl₂, and in an earlier test by 38 in VN."}, "notes": ["The spectrum is that of independent particles, without local fields or spin–orbit coupling. The free electrons' damping isn't calculated, but taken as 0.1 eV. The transitions between bands are smeared by 0.1 eV, and their lifetimes, which would smooth peaks and dips, are left out.", "A reflectance is a flat surface's at normal incidence, and the colour is that of its mirror reflection in daylight. They and ε are means over polarisations. The film is free-standing and has that mean ε, and the sunlight is AM1.5G. The sphere is far smaller than the wavelength, and a value for a range is a mean over photon energy. The dip is the lowest clear local minimum from 390 to 750 nm, and its place is only rough.", "The lowest plasmon is taken as the first energy at which ε₁ rises through zero with an ε₂ under 2, or under 5 if that zero is sharp. The strongest peak of energy loss can lie far higher. Over 8 eV ε₁ often grazes zero, so the plasmon can be many eV wide, and another zero could have counted. Its energy hasn't been tested against measurement."], "values": {"unscreened_plasma_energy_of_free_electrons_eV": 4.8, "least_unscreened_plasma_energy_over_polarisations_eV": 4.13, "polarisation_of_plasmon_and_onset": "along b", "lowest_plasmon_eV": 11.35, "interband_onset_eV": null, "reflectance_percent": {"450 nm": 73, "550 nm": 72, "633 nm": 69, "650 nm": 69}, "permittivity_at_633_nm": {"ε1": -13, "ε2": 22}, "dip_in_reflectance": {"wavelength_nm": 650, "reflectance_percent": 69}, "interband_ε2": {"0.5 eV": 105, "0.75 eV": 67, "1 eV": 44, "1.25 eV": 32, "1.5 eV": 26, "2 eV": 21, "3 eV": 8.3, "5 eV": 2.0}, "plasmonic_quality_−ε1/ε2_at_633_nm": 0.61, "colour_CIELAB": {"L*": 88, "a*": -2, "b*": -1, "C*": 2}, "sunlight_absorbed_by_an_opaque_piece_percent": 26, "daylight_through_a_10_nm_film_percent": 20, "width_of_hyperbolic_range_eV": 0.0, "absorption_of_a_small_sphere_in_water_um2_per_um3": {"400 to 700 nm": 13, "700 to 1350 nm": 3.5}, "mean_interband_ε2_from_800_to_2500_nm": 50}, "structure": {"cell": {"a": 6.991, "b": 7.994, "c": 5.274}, "sites": [["Mg", "4c", 0.0326, 0.25, 0.1127], ["Mg", "8d", 0.1715, 0.0575, 0.6284], ["Ni", "4c", 0.3747, 0.25, 0.9158]], "relaxed_in": "r²SCAN", "starting_structure": "a calculated one from the Alexandria database"}, "ground_state": {"method": "r²SCAN", "program": "dft", "energy_above_hull_meV_per_atom": 38, "magnetic_order": "none"}, "notes_on_the_results": {"notes": ["The free electrons' plasma energy is 4.80 eV (5.0 along a, 5.2 along b and 4.1 along c). The plasmon is given for light polarised along b, where the crystal conducts best. With the transitions between bands, the lowest plasmon lies at 11.35 eV, where that polarisation's ε₁ rises through zero and ε₂, with the free electrons' part, is 0.51.", "For light polarised along b, the ε₂ of the transitions between bands is already over 1 at 0.3 eV, the lowest energy that is looked at, so no onset is given. A clear window, in which it stays under 1 just above the plasmon, is looked for only where the plasmon lies under 5 eV.", "At 633 nm, depending on the polarisation, it reflects 72% along a, 68% along b and 66% along c, a contrast of 6 points.", "The absorption of a small sphere of it in water has no strong, clear peak between 0.5 and 5 eV, but rises to 261 μm² per μm³ by 5 eV. The sphere's plasmon needs ε₁ near −3.5 and a small ε₂."]}, "run_times": {"this_property": ["r²SCAN single point with independent-particle optics (16 atoms, 192 k-points, 96-point k-mesh for the optics, 204 bands, k·p interpolation between the k-points): 1.7 min on 4 vCPUs (Intel Xeon)."]}}